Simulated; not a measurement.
{"series": "Cl replaced by F, on Ge(111), with one Cl on each top Ge atom", "what_changes": "the coverage", "about": "These values are gathered from the members' own records, and the series may have further members that aren't given here. A pair of members is compared in the methods that have both. The methods disagree on it if two put it in opposite orders, each by more than any stated margin, and it's otherwise too close to tell if one is within that margin. Signs are counted likewise. A percentage is null where the mean size is within the margin. Agreement between methods doesn't show that they're right.", "quantities": [{"quantity": "the mean energy of Cl(surface) + HF(g) → F(surface) + HCl(g), in eV"}, {"quantity": "the rise of the vacuum level over the slab's inside, in eV", "methods_and_checks": ["r²SCAN+rVV10, on the lowest structures that a search on learned potentials and DFT's relaxations found. A mean or a change counts from the starting surface. RPBE, rev-vdW-DF2 and HSE06 are single points on the r²SCAN+rVV10 structures and lattice, and of those only rev-vdW-DF2 has dispersion. The cell keeps the untreated lattice, so a modified layer can be strained. Energies have no zero-point, thermal or spin–orbit terms, and none is a barrier. Against measurements, r²SCAN+rVV10 overbound atoms on metals by a mean 12% of their bonds (28% for halogens), where RPBE erred by 5%, and its shifts of levels were off by 38%. Both missed our marks. No binding energy was checked on a semiconductor."], "members": [{"member": "0.8 per nm², or 1/9 for each (1×1) cell of the unreconstructed face", "r²SCAN+rVV10": 0.08, "RPBE": 0.08, "rev-vdW-DF2": 0.08, "HSE06": 0.09}, {"member": "2.4 per nm², or 1/3 for each (1×1) cell of the unreconstructed face", "r²SCAN+rVV10": 0.28, "RPBE": 0.27, "rev-vdW-DF2": 0.27, "HSE06": 0.3}, {"member": "4.8 per nm², or 2/3 for each (1×1) cell of the unreconstructed face", "r²SCAN+rVV10": 0.63, "RPBE": 0.59, "rev-vdW-DF2": 0.62, "HSE06": 0.67}, {"member": "7.2 per nm², or 1 for each (1×1) cell of the unreconstructed face", "r²SCAN+rVV10": 1.12, "RPBE": 1.05, "rev-vdW-DF2": 1.11, "HSE06": 1.19}], "agreement": {"margin": 0.03, "all methods": {"on_each_member's_sign": {"agree": 4, "disagree": 0}, "on_each_pair's_order": {"agree": 6, "disagree": 0}}, "RPBE against r²SCAN+rVV10": {"on_each_member's_sign": {"agree": 4, "disagree": 0}, "on_each_pair's_order": {"agree": 6, "disagree": 0}, "mean_difference": -0.03, "mean_absolute_difference_as_percent_of_the_mean_size": 5.7, "mean_absolute_difference_in_changes_between_members_as_percent_of_their_mean_size": 6.9}, "rev-vdW-DF2 against r²SCAN+rVV10": {"on_each_member's_sign": {"agree": 4, "disagree": 0}, "on_each_pair's_order": {"agree": 6, "disagree": 0}, "mean_difference": -0.0075, "mean_absolute_difference_as_percent_of_the_mean_size": 1.4, "mean_absolute_difference_in_changes_between_members_as_percent_of_their_mean_size": 0.9}, "HSE06 against r²SCAN+rVV10": {"on_each_member's_sign": {"agree": 4, "disagree": 0}, "on_each_pair's_order": {"agree": 6, "disagree": 0}, "mean_difference": 0.035, "mean_absolute_difference_as_percent_of_the_mean_size": 6.6, "mean_absolute_difference_in_changes_between_members_as_percent_of_their_mean_size": 5.8}}}, {"quantity": "the energy to take off GeF(g), in eV", "methods_and_checks": ["r²SCAN+rVV10. Each value is one local removal from the lowest structure that a search found, with ligands from within 5 Å. What stays behind was only relaxed, so a value is an upper bound, and can jump by several eV between members with the atom that was within reach and how well its hole heals. All the methods share those structures, so their agreement doesn't make such a jump a trend in etching. None has been checked against a measurement. RPBE, rev-vdW-DF2 and HSE06 are single points on the r²SCAN+rVV10 structures and lattice, and of those only rev-vdW-DF2 has dispersion. The cell keeps the untreated lattice, so a modified layer can be strained. Energies have no zero-point, thermal or spin–orbit terms, and none is a barrier."], "members": [{"member": "0.8 per nm², or 1/9 for each (1×1) cell of the unreconstructed face", "note": "Bonds cut: 3 Ge–Ge. It had 1 of its 1 ligand already. Its own record lists a doubt.", "r²SCAN+rVV10": 4.62, "RPBE": 2.78, "rev-vdW-DF2": 3.39, "HSE06": 4.48}, {"member": "2.4 per nm², or 1/3 for each (1×1) cell of the unreconstructed face", "note": "Bonds cut: 3 Ge–Ge. It had 1 of its 1 ligand already. Its own record lists a doubt.", "r²SCAN+rVV10": 4.6, "RPBE": 2.87, "rev-vdW-DF2": 3.42, "HSE06": 4.48}, {"member": "4.8 per nm², or 2/3 for each (1×1) cell of the unreconstructed face", "note": "Bonds cut: 3 Ge–Ge. It had 1 of its 1 ligand already. Its own record lists a doubt.", "r²SCAN+rVV10": 4.55, "RPBE": 2.83, "rev-vdW-DF2": 3.36, "HSE06": 4.45}, {"member": "7.2 per nm², or 1 for each (1×1) cell of the unreconstructed face", "note": "Bonds cut: 3 Ge–Ge. It had 1 of its 1 ligand already. Its own record lists a doubt.", "r²SCAN+rVV10": 4.47, "RPBE": 2.77, "rev-vdW-DF2": 3.28, "HSE06": 4.38}], "agreement": {"margin": 0.03, "all methods": {"on_each_member's_sign": {"agree": 4, "disagree": 0}, "on_each_pair's_order": {"agree": 2, "disagree": 1, "too_close_to_tell": 3}}, "RPBE against r²SCAN+rVV10": {"on_each_member's_sign": {"agree": 4, "disagree": 0}, "on_each_pair's_order": {"agree": 3, "disagree": 1, "too_close_to_tell": 2}, "mean_difference": -1.75, "mean_absolute_difference_as_percent_of_the_mean_size": 38.3, "mean_absolute_difference_in_changes_between_members_as_percent_of_their_mean_size": 86.0}, "rev-vdW-DF2 against r²SCAN+rVV10": {"on_each_member's_sign": {"agree": 4, "disagree": 0}, "on_each_pair's_order": {"agree": 4, "disagree": 0, "too_close_to_tell": 2}, "mean_difference": -1.2, "mean_absolute_difference_as_percent_of_the_mean_size": 26.3, "mean_absolute_difference_in_changes_between_members_as_percent_of_their_mean_size": 30.0}, "HSE06 against r²SCAN+rVV10": {"on_each_member's_sign": {"agree": 4, "disagree": 0}, "on_each_pair's_order": {"agree": 3, "disagree": 0, "too_close_to_tell": 3}, "mean_difference": -0.112, "mean_absolute_difference_as_percent_of_the_mean_size": 2.5, "mean_absolute_difference_in_changes_between_members_as_percent_of_their_mean_size": 34.0}}}, {"quantity": "the mean energy of Cl(surface) + HF(g) → F(surface) + HCl(g), with the RPA, in eV"}, {"quantity": "the energy to take off GeF₂(g), in eV", "methods_and_checks": ["r²SCAN+rVV10. Each value is one local removal from the lowest structure that a search found, with ligands from within 5 Å. What stays behind was only relaxed, so a value is an upper bound, and can jump by several eV between members with the atom that was within reach and how well its hole heals. All the methods share those structures, so their agreement doesn't make such a jump a trend in etching. None has been checked against a measurement. RPBE, rev-vdW-DF2 and HSE06 are single points on the r²SCAN+rVV10 structures and lattice, and of those only rev-vdW-DF2 has dispersion. The cell keeps the untreated lattice, so a modified layer can be strained. Energies have no zero-point, thermal or spin–orbit terms, and none is a barrier."], "members": [{"member": "2.4 per nm², or 1/3 for each (1×1) cell of the unreconstructed face", "note": "Bonds cut: 3 Ge–Ge and 1 Ge–F. It had 1 of its 2 ligands, and took 1 from other atoms. Its own record lists a doubt.", "r²SCAN+rVV10": 3.23, "RPBE": 1.44, "rev-vdW-DF2": 1.97, "HSE06": 2.98}, {"member": "4.8 per nm², or 2/3 for each (1×1) cell of the unreconstructed face", "note": "Bonds cut: 3 Ge–Ge and 1 Ge–F. It had 1 of its 2 ligands, and took 1 from other atoms. Its own record lists a doubt.", "r²SCAN+rVV10": 3.16, "RPBE": 1.4, "rev-vdW-DF2": 1.9, "HSE06": 2.93}, {"member": "7.2 per nm², or 1 for each (1×1) cell of the unreconstructed face", "note": "Bonds cut: 3 Ge–Ge and 1 Ge–F. It had 1 of its 2 ligands, and took 1 from other atoms. Its own record lists a doubt.", "r²SCAN+rVV10": 3.03, "RPBE": 1.3, "rev-vdW-DF2": 1.76, "HSE06": 2.82}], "agreement": {"margin": 0.03, "all methods": {"on_each_member's_sign": {"agree": 3, "disagree": 0}, "on_each_pair's_order": {"agree": 3, "disagree": 0}}, "RPBE against r²SCAN+rVV10": {"on_each_member's_sign": {"agree": 3, "disagree": 0}, "on_each_pair's_order": {"agree": 3, "disagree": 0}, "mean_difference": -1.76, "mean_absolute_difference_as_percent_of_the_mean_size": 56.1, "mean_absolute_difference_in_changes_between_members_as_percent_of_their_mean_size": 30.0}, "rev-vdW-DF2 against r²SCAN+rVV10": {"on_each_member's_sign": {"agree": 3, "disagree": 0}, "on_each_pair's_order": {"agree": 3, "disagree": 0}, "mean_difference": -1.26, "mean_absolute_difference_as_percent_of_the_mean_size": 40.2, "mean_absolute_difference_in_changes_between_members_as_percent_of_their_mean_size": 5.0}, "HSE06 against r²SCAN+rVV10": {"on_each_member's_sign": {"agree": 3, "disagree": 0}, "on_each_pair's_order": {"agree": 3, "disagree": 0}, "mean_difference": -0.23, "mean_absolute_difference_as_percent_of_the_mean_size": 7.3, "mean_absolute_difference_in_changes_between_members_as_percent_of_their_mean_size": 20.0}}}, {"quantity": "the energy to take off GeF₄(g), in eV", "methods_and_checks": ["r²SCAN+rVV10. Each value is one local removal from the lowest structure that a search found, with ligands from within 5 Å. What stays behind was only relaxed, so a value is an upper bound, and can jump by several eV between members with the atom that was within reach and how well its hole heals. All the methods share those structures, so their agreement doesn't make such a jump a trend in etching. None has been checked against a measurement. RPBE, rev-vdW-DF2 and HSE06 are single points on the r²SCAN+rVV10 structures and lattice, and of those only rev-vdW-DF2 has dispersion. The cell keeps the untreated lattice, so a modified layer can be strained. Energies have no zero-point, thermal or spin–orbit terms, and none is a barrier."], "members": [{"member": "4.8 per nm², or 2/3 for each (1×1) cell of the unreconstructed face", "note": "Bonds cut: 3 Ge–Ge and 3 Ge–F. It had 1 of its 4 ligands, and took 3 from other atoms. Its own record lists a doubt.", "r²SCAN+rVV10": 4.23, "RPBE": 2.62, "rev-vdW-DF2": 3.22, "HSE06": 3.89}, {"member": "7.2 per nm², or 1 for each (1×1) cell of the unreconstructed face", "note": "Bonds cut: 3 Ge–Ge and 3 Ge–F. It had 1 of its 4 ligands, and took 3 from other atoms. Its own record lists a doubt.", "r²SCAN+rVV10": 3.97, "RPBE": 2.21, "rev-vdW-DF2": 2.79, "HSE06": 3.69}], "agreement": {"margin": 0.03, "all methods": {"on_each_member's_sign": {"agree": 2, "disagree": 0}, "on_each_pair's_order": {"agree": 1, "disagree": 0}}, "RPBE against r²SCAN+rVV10": {"on_each_member's_sign": {"agree": 2, "disagree": 0}, "on_each_pair's_order": {"agree": 1, "disagree": 0}, "mean_difference": -1.69, "mean_absolute_difference_as_percent_of_the_mean_size": 41.1, "mean_absolute_difference_in_changes_between_members_as_percent_of_their_mean_size": 57.7}, "rev-vdW-DF2 against r²SCAN+rVV10": {"on_each_member's_sign": {"agree": 2, "disagree": 0}, "on_each_pair's_order": {"agree": 1, "disagree": 0}, "mean_difference": -1.1, "mean_absolute_difference_as_percent_of_the_mean_size": 26.7, "mean_absolute_difference_in_changes_between_members_as_percent_of_their_mean_size": 65.4}, "HSE06 against r²SCAN+rVV10": {"on_each_member's_sign": {"agree": 2, "disagree": 0}, "on_each_pair's_order": {"agree": 1, "disagree": 0}, "mean_difference": -0.31, "mean_absolute_difference_as_percent_of_the_mean_size": 7.6, "mean_absolute_difference_in_changes_between_members_as_percent_of_their_mean_size": 23.1}}}]}